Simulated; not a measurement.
{"material": "amorphous As₁₃Ge₁₀Te₇₇", "nominal_atomic_percent": {"As": 13.0, "Ge": 10.0, "Te": 77.0}, "how_its_cells_were_made": "A learned potential (a NEP) cooled 6 melts of about 100 atoms (starting temperature 1200 K) at 0.7 K/ps, under 0.3 GPa, and another, PET-MAD, annealed them. VASP, in r²SCAN+rVV10 without spin, then relaxed each glass's atoms and volume at 0 K. The melts were cooled under a load, which was chosen to bring six trial glasses near their measured densities. So fast a quench leaves more disorder than a real glass has, and the composition may really crystallise or unmix.", "cell": "Number 2 of 6. One cell's values scatter about the glass's.", "atoms_in_the_cell": {"As": 14, "Ge": 10, "Te": 79}, "structure": {"method": "A learned potential's quench, last relaxed in r²SCAN+rVV10 by our DFT code.", "cubic_cell_side_angstrom": 15.362, "positions_angstrom": {"As": [[3.96, 8.2, 9.41], [14.08, 13.64, 2.25], [10.32, 12.0, 9.83], [6.4, 6.82, 6.75], [2.48, 12.59, 3.33], [3.04, 5.39, 3.06], [9.92, 0.35, 8.21], [10.1, 2.27, 4.63], [10.47, 1.9, 12.34], [2.96, 15.02, 3.06], [2.95, 14.9, 0.59], [9.29, 15.07, 11.96], [14.16, 10.38, 3.84], [13.87, 12.72, 4.53]], "Ge": [[9.31, 9.26, 6.36], [2.96, 11.1, 11.96], [14.78, 10.97, 10.21], [3.76, 8.7, 11.86], [14.03, 7.75, 12.03], [10.31, 10.03, 13.15], [8.45, 11.39, 1.16], [2.18, 6.52, 9.94], [13.28, 5.51, 0.0], [9.94, 14.1, 14.14]], "Te": [[1.86, 7.03, 12.52], [4.3, 12.37, 13.77], [5.3, 15.14, 7.48], [5.09, 13.17, 5.5], [1.77, 0.96, 12.72], [11.45, 14.18, 10.77], [13.66, 4.26, 6.17], [0.72, 0.93, 0.33], [4.09, 9.18, 4.9], [3.82, 6.8, 6.32], [5.77, 8.61, 13.54], [14.49, 4.26, 11.6], [0.74, 12.25, 1.4], [7.63, 13.51, 15.29], [5.58, 14.63, 3.14], [8.73, 9.21, 15.24], [6.21, 6.71, 2.49], [4.17, 10.03, 15.3], [12.0, 9.95, 2.43], [7.34, 4.66, 13.25], [7.08, 1.55, 9.98], [8.8, 13.29, 8.01], [8.33, 5.08, 1.79], [14.04, 9.24, 14.29], [11.17, 3.7, 8.7], [12.14, 4.29, 1.99], [11.15, 11.09, 6.46], [2.53, 4.06, 9.23], [7.63, 8.88, 10.11], [1.95, 8.56, 3.21], [8.68, 8.54, 3.89], [1.03, 3.85, 6.02], [11.92, 7.41, 14.09], [11.68, 12.14, 14.17], [2.47, 3.59, 13.31], [8.73, 6.91, 12.45], [6.09, 6.5, 9.37], [9.39, 2.51, 14.66], [0.57, 7.51, 5.39], [4.14, 15.15, 11.72], [4.13, 6.01, 0.74], [11.25, 0.54, 0.13], [0.6, 4.56, 2.41], [3.05, 12.39, 9.69], [14.02, 12.95, 8.63], [5.88, 13.18, 9.37], [8.51, 11.51, 11.69], [8.21, 2.48, 2.76], [15.28, 7.27, 8.84], [12.29, 0.46, 6.91], [4.3, 3.04, 3.24], [8.35, 1.1, 6.16], [6.15, 1.04, 13.2], [8.75, 3.48, 10.89], [4.98, 1.29, 0.47], [4.65, 2.98, 5.98], [9.18, 13.47, 4.14], [11.29, 0.01, 3.97], [10.13, 6.97, 7.37], [13.61, 3.31, 14.01], [10.79, 12.44, 2.01], [15.01, 0.65, 2.88], [13.33, 1.81, 9.24], [0.06, 6.84, 0.76], [4.32, 3.79, 11.32], [2.17, 0.21, 8.47], [13.37, 9.41, 6.18], [0.95, 12.81, 5.46], [7.17, 10.17, 7.56], [13.58, 5.99, 3.95], [15.24, 14.97, 10.08], [1.26, 9.73, 8.74], [12.64, 9.6, 10.53], [10.52, 5.94, 4.84], [7.21, 10.95, 3.44], [12.1, 5.39, 10.71], [7.06, 4.25, 6.4], [0.46, 11.66, 12.53], [1.11, 1.0, 6.06]]}}, "density": {"method": "The volume that VASP's r²SCAN+rVV10 gave after the learned potential's quench.", "known_error": "It was about 4% under the measured density in 32 chalcogenide glasses and films.", "g_per_cm3": 5.43}, "thermal_conductivity": {"method": "Calculated by the harmonic theory of Allen and Feldman, in r²SCAN+rVV10 without spin, by our plane-wave PAW DFT code. That relaxed the cell's atoms again at its volume, to 0.003 eV/Å, and found its force constants by perturbation theory, at 300 eV and Γ. They were interpolated to 4×4×4 wavevectors, with the long-ranged forces of the Born charges. A mode's diffusivity sums its couplings to the others by the heat flux, and we gave that sum's delta function a Gaussian's standard deviation of 0.26 meV, which is four spacings of the lower half of the modes. The modes have Bose–Einstein statistics, and the structure is frozen at every temperature. Anharmonicity, the long free paths of sound waves, any electrons' heat and a film's interfaces are left out.", "known_error": "It usually reads low, and it failed its check on changes. For about 35 chalcogenide glasses and films at room temperature, it gave a median of about 0.75 of the measured value, and 0.6 to 1.15 for eight in ten. Most bulk selenides read about 0.7, as did Ge₂Sb₂Te₅, the best-measured film, while one laboratory's films and two Te-rich glasses mostly read high. It followed the changes among bulk Ge–Ga–Se glasses, but among like tellurides it did worse than assuming none. Other temperatures are unchecked, and many such glasses soften or crystallise below 600 K.", "at_300_k_w_per_m_k": 0.12, "along_x_y_and_z_at_300_k_w_per_m_k": [0.122, 0.117, 0.122], "by_temperature_w_per_m_k": {"100 K": 0.114, "150 K": 0.118, "200 K": 0.119, "250 K": 0.12, "300 K": 0.12, "400 K": 0.121, "500 K": 0.121, "600 K": 0.121}}, "dielectric_response": {"method": "Perturbation theory in r²SCAN+rVV10 by our DFT code, on one shifted k-point, with the ions' part from the harmonic modes at Γ. One soft mode can dominate that part in a cell.", "known_error": "These weren't checked against measurements, and defect levels in a quenched cell's gap can inflate them. In 99 chalcogenide cells the electronic constant was a median 6% above that of a method in VASP, and the static one 9%. In this cell, the program warned that the k-points may be too few for this response.", "electronic_dielectric_constant": 17.3, "static_dielectric_constant": 30.8, "mean_born_charges_e": {"As": 1.14, "Ge": 2.01, "Te": -0.46}}, "run_times": ["r²SCAN+rVV10 relaxation, perturbation theory with a field and Allen–Feldman sums in our DFT code (103 atoms): 3,678 s on 16 vCPUs (AMD EPYC)."]}